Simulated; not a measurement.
{"formula": "Ti3V", "space_group": "Fm-3m", "property": "plasma frequency and Fermi velocity", "method": {"name": "r²SCAN", "program": "The DFT code and BoltzTraP2 26.3.1", "known_error": "In our tests on 28 metals, its plasma frequencies missed the measured ones by 13% in the median and were mostly too high, most of all in the magnets Fe and FeSn, at 1.7 and 2.6 times the measured."}, "notes": ["BoltzTraP2 interpolated the bands from 120 irreducible k-points. The sums over the Fermi surface are at 300 K, without spin–orbit coupling. The plasma frequency is Drude's, unscreened. All electrons are taken to have one mean free path λ, which isn't calculated. Correlations that make electrons heavier are left out.", "These are the figures of the magnetic order that is given, and can change much with that order.", "The remaining notes are on the crystal's structure and ground state.", "r²SCAN can give a metal moments that are too large, or that the real one lacks, and can choose the wrong order."], "values": {"plasma_frequency_eV": 3.91, "rms_fermi_velocity_1e5_m_per_s": 3.33, "resistivity_times_mean_free_path_1e-16_ohm_m2": 11.5, "spin_polarisation_of_current_percent": 3}, "structure": {"cell": {"a": 6.462}, "sites": [["Ti", "4a", 0, 0, 0], ["Ti", "8c", 0.25, 0.25, 0.25], ["V", "4b", 0.5, 0.5, 0.5]], "relaxed_in": "r²SCAN", "starting_structure": "a calculated one from the Alexandria database"}, "ground_state": {"method": "r²SCAN", "program": "dft", "energy_above_hull_meV_per_atom": 0, "magnetic_order": "ferrimagnetic"}, "notes_on_the_results": {"notes": ["The mean plasma frequency is 2.81 eV for the majority spin and 2.72 eV for the minority spin, which add in squares. In these sums the two spins have 0.27 and 0.63 states per eV and atom, with root-mean-square velocities of 4.37 and 2.76 × 10⁵ m/s. With one relaxation time, the current's spin polarisation is 3%, in favour of the majority spin."]}, "run_times": {"this_property": ["r²SCAN single point with band energies, 2 runs (4 atoms, 15×15×15 k-mesh, spin-polarised): 18 s (bands at 47 k-points) and 20 s (bands at 120 k-points) on 4 vCPUs (Intel Xeon).", "r²SCAN single point with band energies (4 atoms, 15×15×15 k-mesh, bands at 320 k-points, spin-polarised): 9 s on 16 vCPUs (Intel Xeon).", "BoltzTraP2, band interpolation and Boltzmann transport, 2 runs (4 atoms, 12 bands): 7 s (47 irreducible k-points) and 7 s (120 irreducible k-points) on 4 vCPUs (AMD EPYC).", "Together these used 5.9 vCPU-minutes."]}}